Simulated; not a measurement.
{"formula": "Ca2O(OH)2", "space_group": "P-3m1", "property": "effective masses", "method": {"name": "r²SCAN+rVV10 without spin–orbit coupling or phonons, as the bare bands' conductivity masses, averaged over each edge's carriers at 300 K", "program": "The DFT code and BoltzTraP2 26.3.1", "known_error": "In our tests against HSE06 with spin–orbit coupling, r²SCAN's mean masses were 8% off for the electrons of 12 semiconductors and 13% off for the holes of nine, which were mostly too light."}, "notes": ["A carrier's mass is the harmonic mean over directions.", "The distance to the next band is the least at one k-point, among the states within 0.1 eV of the edge.", "The remaining notes are on the crystal's structure and ground state.", "The gap in r²SCAN+rVV10 is typically 20 to 30% too narrow, by our tests."], "structure": {"cell": {"a": 3.467, "c": 7.879}, "sites": [["Ca", "2d", "1/3", "2/3", 0.1741], ["O", "1a", 0, 0, 0], ["O", "2d", "1/3", "2/3", 0.6762], ["H", "2d", "1/3", "2/3", 0.5542]], "relaxed_in": "r²SCAN+rVV10", "starting_structure": "a calculated one, made by putting other elements into a structure from the Materials Project or the Crystallography Open Database and relaxing it with the learned potential PET-OMat"}, "values": {"electron_mass_mₑ": 0.55, "electron_masses_by_direction_mₑ": {"in the ab plane": 0.53, "along c": 0.59}, "electron_density_of_states_mass_mₑ": 0.54, "effective_density_of_conduction_states_at_300_K_per_cm3": 9.9e+18, "conduction_bottom_at": "Γ", "distance_to_the_next_conduction_band_eV": 2.4, "hole_mass_mₑ": 3.0, "hole_masses_by_direction_mₑ": {"in the ab plane": 2.1, "along c": 25}, "hole_density_of_states_mass_mₑ": 5.5, "effective_density_of_valence_states_at_300_K_per_cm3": 3.3e+20, "valence_top_at": "Γ", "distance_to_the_next_valence_band_eV": 0.0}, "ground_state": {"method": "r²SCAN+rVV10", "program": "dft", "energy_above_hull_meV_per_atom": 29, "magnetic_order": "none"}, "notes_on_the_results": {"notes": ["Two bands meet at the valence top, to within 5 meV."]}, "run_times": {"this_property": ["r²SCAN+rVV10 single point with band energies, 3 runs (7 atoms, 144 k-points): from 7 s (bands at 100 k-points) to 9 s (bands at 80 k-points) on 4 vCPUs (Intel Xeon), summing to 24 s.", "r²SCAN+rVV10 single point with band energies, 2 runs (7 atoms, 144 k-points, bands at 320 k-points): 3 to 7 s each on 16 vCPUs.", "BoltzTraP2, band interpolation and Boltzmann transport (7 atoms, 4 bands, 230 irreducible k-points): 8 s on 4 vCPUs (Intel Xeon).", "Together these used 4.8 vCPU-minutes."]}}